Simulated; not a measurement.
{"series": "Loss of dmp from MMe3(dmp) as a radical, in the gas", "what_changes": "the central atom, M", "about": "These values are gathered from the members' own records, and the series may have further members that aren't given here. A pair of members is compared in the methods that have both. The methods disagree on it if two put it in opposite orders, each by more than any stated margin, and it's otherwise too close to tell if one is within that margin. Signs are counted likewise. A percentage is null where the mean size is within the margin. Agreement between methods doesn't show that they're right.", "quantities": [{"quantity": "the reaction's enthalpy at 298 K, in kJ/mol", "methods_and_checks": ["Single points, in Gaussian bases, on PBE0-D3(BJ) structures, with shared vibrational and spin–orbit terms. CCSD(T) is in a triple-zeta basis, with MP2's correction to quadruple zeta. A member may never have been made. The check that follows covers only the members that are marked as within it. On 36 measured main-group bond enthalpies (nearly all to H, halogens or alkyls, and none of them to Ga or In), ωB97M-V is off by a mean of 10 kJ/mol (3.1%), and passes the marks that were set beforehand."], "members": [{"member": "SiMe3(dmp)", "ωB97M-V": 379.8, "PBE0-D3(BJ)": 354.5, "r²SCAN-D4": 338.0, "ωB97M(2)": 379.0, "CCSD(T)": 372.2}, {"member": "GeMe3(dmp)", "ωB97M-V": 324.9, "PBE0-D3(BJ)": 312.3, "r²SCAN-D4": 295.5, "ωB97M(2)": 332.6, "CCSD(T)": 331.3}, {"member": "SnMe3(dmp)", "ωB97M-V": 288.6, "PBE0-D3(BJ)": 274.1, "r²SCAN-D4": 255.6, "ωB97M(2)": 293.7, "CCSD(T)": 292.9}], "agreement": {"margin": 4.0, "all methods": {"on_each_member's_sign": {"agree": 3, "disagree": 0}, "on_each_pair's_order": {"agree": 3, "disagree": 0}}, "PBE0-D3(BJ) against ωB97M-V": {"on_each_member's_sign": {"agree": 3, "disagree": 0}, "on_each_pair's_order": {"agree": 3, "disagree": 0}, "mean_difference": -17.5, "mean_absolute_difference_as_percent_of_the_mean_size": 5.3, "mean_absolute_difference_in_changes_between_members_as_percent_of_their_mean_size": 13.9}, "r²SCAN-D4 against ωB97M-V": {"on_each_member's_sign": {"agree": 3, "disagree": 0}, "on_each_pair's_order": {"agree": 3, "disagree": 0}, "mean_difference": -34.7, "mean_absolute_difference_as_percent_of_the_mean_size": 10.5, "mean_absolute_difference_in_changes_between_members_as_percent_of_their_mean_size": 13.6}, "ωB97M(2) against ωB97M-V": {"on_each_member's_sign": {"agree": 3, "disagree": 0}, "on_each_pair's_order": {"agree": 3, "disagree": 0}, "mean_difference": 4.0, "mean_absolute_difference_as_percent_of_the_mean_size": 1.4, "mean_absolute_difference_in_changes_between_members_as_percent_of_their_mean_size": 9.3}, "CCSD(T) against ωB97M-V": {"on_each_member's_sign": {"agree": 3, "disagree": 0}, "on_each_pair's_order": {"agree": 3, "disagree": 0}, "mean_difference": 1.03, "mean_absolute_difference_as_percent_of_the_mean_size": 1.8, "mean_absolute_difference_in_changes_between_members_as_percent_of_their_mean_size": 15.4}}}]}